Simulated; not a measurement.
{"formula": "NiVO4", "space_group": "Imma", "property": "band gap and magnetic moments under pressure", "method": {"name": "r²SCAN+U (U = 2.4 eV on Ni and 1 eV on V), from cells of slightly less and more volume with the shape and atoms relaxed, at 0 K", "program": "dft", "known_error": "In our tests of r²SCAN on nine mostly stiff crystals without moments, the gap's dE/d ln V was on average 1.0 eV from the measured one and its dE/dP 7 meV per GPa, though a soft crystal's error per GPa can be many times that, and those tests say nothing of a magnet's slopes."}, "notes": ["The remaining notes are on the crystal's structure and ground state.", "In our tests on oxides, the gap in r²SCAN with a U missed measured ones by 0.5 eV on average, and was about as often too wide as too narrow.", "r²SCAN+U can choose the wrong magnetic order, or give one to a crystal that really has none."], "caution": "Some of these results are doubtful; see the notes after them.", "values": {"gap_slope_with_pressure_meV_per_GPa": 1.9, "gap_slope_with_log_volume_eV": -0.25, "least_direct_gap_slope_with_log_volume_eV": -0.47, "log_moment_slope_with_log_volume": 1.13, "hydrostatic_bulk_modulus_GPa": 134}, "structure": {"cell": {"a": 5.709, "b": 6.11, "c": 6.8}, "sites": [["Ni", "4c", 0.25, 0.25, 0.25], ["V", "4e", 0, 0.25, 0.7082], ["O", "8h", 0, 0.0521, 0.238], ["O", "8i", 0.2371, 0.25, 0.5619]], "relaxed_in": "r²SCAN+U (U = 2.4 eV on Ni and 1 eV on V)", "starting_structure": "a calculated one from the Alexandria database"}, "ground_state": {"method": "r²SCAN+U", "program": "dft", "energy_above_hull_meV_per_atom": 128, "band_gap_eV": 0.61, "magnetic_order": "antiferromagnetic"}, "notes_on_the_results": {"notes": ["With 2% less and more volume (steps of 0.02 in ln V), and the shape and atoms relaxed, in the same magnetic order, the pressure changes by +2.87 and −2.48 GPa, which is a bulk modulus of 134 GPa. Each 1% of volume changes a by 0.21%, b by 0.14% and c by 0.65%.", "The r²SCAN+U gap changes by +4 meV when squeezed and by −6 meV when stretched, so dE/d ln V is −0.25 eV and dE/dP is 1.9 meV per GPa.", "The least direct gap changes by +8 meV when squeezed and by −11 meV when stretched, so its dE/d ln V is −0.47 eV and its dE/dP is 3.5 meV per GPa.", "The integral of the spin density's size, which is 0.22 μB per atom, changes by −2.27% when squeezed and by +2.24% when stretched, so d ln m/d ln V is 1.13.", "A slope of under 1 eV in the volume is within the method's error, so even its sign is unsure."]}, "run_times": {"this_property": ["r²SCAN+U relaxation in a fixed cell, 7 runs (24 atoms, 180 k-points, spin-polarised): from 36 s (4 steps) to 79 s (5 steps) on 16 vCPUs, summing to 6.1 min.", "r²SCAN+U single point with band energies, 3 runs (24 atoms, 180 k-points, bands at 49 k-points, spin-polarised): 19 to 29 s each on 16 vCPUs (AMD EPYC), summing to 72 s.", "Together these used 2.0 vCPU-hours."]}}